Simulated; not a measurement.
{"formula": "NaTl2InCl6", "space_group": "P2_1/c", "property": "relaxed structure and formation energy", "method": {"name": "r²SCAN+rVV10", "program": "our DFT code"}, "notes": ["A learned potential took the relaxation's first steps, and DFT finished it. No distortion of lower symmetry was looked for, except any that an order of spins or orbitals brings, so the crystal may be unstable against one.", "The values with spin–orbit coupling rest on a further run, with no atom moved. All the others leave it out. In our tests on six compounds, our DFT code and VASP differed by 0.01 eV per atom on average in the coupling's effect on the formation energy.", "The hull is built from a list of measured and predicted phases of these elements, in the same method. Most of those were relaxed by a learned potential and then loosely by DFT, which in a few left the potential's cell as it was.", "Without spin–orbit coupling, which lowers free atoms of Tl, Pb, Bi and Po, the cohesive energy is too high.", "A label such as Cl1 counts that element's sites, in the structure's order.", "The formation energy is relative to bcc Na, hcp Tl, fcc In and Cl₂ molecules.", "Our list of phases has no other structure of this formula, so none was compared.", "Without spin–orbit coupling, the gap in r²SCAN+rVV10 of a halide of Tl or Pb is typically about 10% too narrow."], "values": {"formation_energy_eV_per_atom": -1.532, "energy_above_hull_meV_per_atom": 0, "cohesive_energy_eV_per_atom": 3.17, "band_gap_eV": 3.56, "gap_is_direct": false, "least_direct_gap_eV": 3.66, "density_g_per_cm3": 4.71, "volume_Å3_per_atom": 26.75, "magnetic_order": "none", "formation_energy_with_spin_orbit_eV_per_atom": -1.494, "band_gap_with_spin_orbit_eV": 3.55, "least_direct_gap_with_spin_orbit_eV": 3.65, "dimensions_of_bonding": 3, "is_polar": false, "nearest_neighbours_Å": {"In–Cl": 2.52, "Na–Cl": 2.72, "Tl–Cl": 3.2}, "neighbours": {"Na": "6 Cl (4 at 2.72 and 2 at 2.73 Å) [NaCl₆ octahedron]", "Tl": "8 Cl at 3.20 to 3.49 Å [1 more Cl at 3.96 Å]", "In": "6 Cl at 2.52 Å [InCl₆ octahedron]", "Cl1": "1 In at 2.52 Å, 1 Na at 2.73 Å and 3 Tl (1 at 3.20, 1 at 3.45 and 1 at 3.46 Å)", "Cl2": "1 In at 2.52 Å, 1 Na at 2.72 Å and 3 Tl (1 at 3.24, 1 at 3.44 and 1 at 3.49 Å)", "Cl3": "1 In at 2.52 Å, 1 Na at 2.72 Å and 2 Tl at 3.20 and 3.24 Å"}, "lowest_mixture_of_other_formulas": [{"formula": "Tl3InCl6", "space_group": "P4_2/m", "share_of_atoms": 0.667, "formation_energy_eV_per_atom": -1.358, "structure_is_by_analogy": true}, {"formula": "Na3InCl6", "space_group": "P-31c", "share_of_atoms": 0.333, "formation_energy_eV_per_atom": -1.877, "structure_is_from": "the Materials Project"}], "energy_above_that_mixture_meV_per_atom": -1}, "structure": {"cell": {"a": 7.095, "b": 7.329, "c": 12.453, "beta": 124.29}, "sites": [["Na", "2a", 0, 0, 0], ["Tl", "4e", 0.2335, 0.0609, 0.75], ["In", "2d", 0.5, 0, 0.5], ["Cl", "4e", 0.1743, 0.1908, 0.4651], ["Cl", "4e", 0.2788, 0.7126, 0.4678], ["Cl", "4e", 0.3301, 0.0058, 0.2595]], "relaxed_in": "r²SCAN+rVV10", "before_relaxation": {"source": "a calculated one from the Open Quantum Materials Database", "space_group": "P2_1/c", "cell": {"a": 7.296, "b": 7.396, "c": 12.703, "beta": 124.92}, "sites": [["Na", "2a", 0, 0, 0], ["Tl", "4e", 0.2374, 0.0661, 0.7517], ["In", "2d", 0.5, 0, 0.5], ["Cl", "4e", 0.1721, 0.1889, 0.4583], ["Cl", "4e", 0.2817, 0.7106, 0.4663], ["Cl", "4e", 0.3397, 0.0028, 0.2615]]}}, "notes_on_the_results": {"notes": ["Through its 6 Cl, Na shares faces with 2 Tl, edges with 4 Tl, and corners with 2 Tl and 6 In. Through its 8 Cl, Tl shares faces with 1 Na and 1 In, edges with 2 Na, 4 Tl and 2 In, and corners with 1 Na, 6 Tl and 1 In. Through its 6 Cl, In shares faces with 2 Tl, edges with 4 Tl, and corners with 6 Na and 2 Tl.", "The relaxed crystal is itself among the listed phases, one from Alexandria.", "No moments survive from a start with parallel spins.", "The band gap is indirect, from a point near k = (0, 0.4, 0) to Γ. The least direct gap lies at Γ. Here k is in the reciprocal axes of the conventional cell."], "on_the_method": {"known_error": "On compounds with a large volume per atom in our tests, it missed measured formation enthalpies by 0.06 eV per atom and volumes by 1.7% on average. Its competing phases and elements may have used any of our builds. Put on one zero, their energies agreed within 0.13 meV per atom in nine of ten, but about one magnetic run in fifty ended in another state."}}, "run_times": {"relaxation_and_ground_state": ["The learned potential PET-MAD, first guess at the structure, which DFT may not use (20 atoms): 19 s on 4 vCPUs (AMD EPYC).", "Our DFT code, r²SCAN+rVV10 single point (20 atoms, 24 k-points, spin-polarised): 15 s on 16 vCPUs (Intel Xeon).", "Our DFT code, r²SCAN+rVV10 single point (20 atoms, 12 k-points): 13 s on 4 vCPUs (Intel Xeon).", "Our DFT code, r²SCAN+rVV10 relaxation, 2 runs (20 atoms): 12 s (72 k-points, 2 steps) and 28 s (24 k-points, 7 steps) on 16 vCPUs (Intel Xeon).", "Our DFT code, r²SCAN+rVV10 single point with band energies, 3 runs (20 atoms, 24 k-points): from 9 s (bands at 9 k-points) to 13 s (bands at 14 k-points) on 16 vCPUs (Intel Xeon), summing to 34 s.", "Our DFT code, r²SCAN+rVV10+SOC single point with band energies (20 atoms, 12 k-points, bands at 15 k-points): 20 s on 16 vCPUs (Intel Xeon).", "Together these used 31 vCPU-minutes."]}}